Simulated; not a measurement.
{"formula": "TiRuRhAl", "space_group": "F-43m", "property": "second-order optical susceptibility", "method": {"name": "r²SCAN perturbation theory to third order, for the electrons at low frequency with the ions held", "program": "The DFT code, with our own scripts for the figures over directions", "known_error": "The error of these figures isn't known, since our tests against measurement counted no such run."}, "notes": ["The response has local fields but no excitons, and keeps r²SCAN's own gap, which is about 0.1 eV on its k-mesh, though a mesh can miss the band edges.", "A direction in square brackets is a lattice vector's.", "The remaining notes are on the crystal's structure and ground state.", "In an intermetallic compound, boride, carbide or silicide of a transition metal, the gap in r²SCAN can be too wide as well as too narrow."], "caution": "Some of these results are doubtful; see the notes after them.", "values": {"powder_d_pm_per_V": null, "largest_d_with_pump_and_harmonic_polarised_alike_pm_per_V": null}, "structure": {"cell": {"a": 6.048}, "sites": [["Ti", "4a", 0, 0, 0], ["Ru", "4c", 0.25, 0.25, 0.25], ["Rh", "4d", 0.75, 0.75, 0.75], ["Al", "4b", 0.5, 0.5, 0.5]], "relaxed_in": "r²SCAN", "starting_structure": "a calculated one from the Alexandria database"}, "ground_state": {"method": "r²SCAN", "program": "dft", "energy_above_hull_meV_per_atom": 0, "magnetic_order": "none"}, "notes_on_the_results": {"notes": ["This run failed a check, so its figures are only in these notes, as calculated, and aren't given as values. In r²SCAN the gap is only 0.08 eV, under our limit of 0.3 eV, below which a response of third order may be far off. In r²SCAN the least direct gap is only 0.11 eV, under our limit of 0.7 eV, below which a response of third order depends strongly on the gap, and may not be converged.", "d = χ⁽²⁾/2 in pm/V, with x, y and z along a, b and c: d₁₄ = −3181, and symmetry gives the rest.", "Kurtz and Perry's root mean square over orientations, as for a powder, is 2689 pm/V. With the pump and its harmonic polarised alike, d reaches 3673 pm/V, along [111].", "The electrons' refractive index at low frequency is 7.583. Miller's ratio, the powder's d over the cube of the mean susceptibility of 56.5, is 0.015 pm/V."]}, "run_times": {"this_property": ["r²SCAN DFPT Raman tensors and χ⁽²⁾ with their ground state (4 atoms, 6×6×6 k-mesh, 27×27×27 k-mesh for the density and further k-points of its own for the field's response): 9.7 min on 16 vCPUs (AMD EPYC)."]}}